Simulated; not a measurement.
{"guest": "In", "face": "δ-Ni₂Si(100)", "about": "In in place of Ni, from the face inwards. That bears on whether it gathers at the face of a growing film of Ni2Si, or is buried in it. The face was cut from the crystal with a = 5.02, b = 3.71, c = 7.04 Å, with Ni outermost.", "method": "Plane-wave PAW DFT in VASP 6.6.1, with its usual datasets at 450 eV. rev-vdW-DF2 made the structures, from the proposals of the learned potential PET-MAD. RPBE, BEEF-vdW and r²SCAN+rVV10 are single points on those, with all lengths scaled to each one's own lattice. The face is an ideal one, in a small cell with no other defect, and energies are electronic unless they say otherwise. The slab is Ni40Si20, 11.9 Å thick with its lowest 24 atoms held, in a cell of 0.52 nm² by 25.6 Å. Its k-mesh is 3×3 for structures and 4×5 shifted for energies, which are extrapolated from a Gaussian smearing of 0.2 eV, and have a dipole correction. The slab's runs have no spin, and each state was tested for a magnet from one start in rev-vdW-DF2. As the clean slab relaxed, an atom moved by 0.44 Å from the ideal cut. Against rev-vdW-DF2's, lengths are +1.2% in RPBE, +0.7% in BEEF-vdW, -0.9% in r²SCAN+rVV10. The guest is counted from InH3 less 3/2 H2, in the gas, and the atom that it replaces from ferromagnetic solid Ni, which needn't be in equilibrium with this compound.", "search": "One Ni atom was replaced in each of 4 of its planes, which belong to 2 unlike sublattices. Energies are compared within each. At each site, PET-MAD relaxed 32 starts up to 1.5 Å off the site, and DFT the lowest one or two that stayed within 2.4 Å of it and left the other atoms on theirs. Any structure in which whole planes of the film had slid was set aside, even if lower, since these values are for the unfaulted film. The guest may be lower between the atoms, on top of the face, or where a neighbour has filled the site, none of which is sought here, and nor is any barrier.", "known_errors": ["Our check against measurements, mostly quoted ones, had only lone atoms in pure metals, with no halogen and only two on a lattice site. It added the interstitials' zero-point energies. For the deepest H's energy against the enthalpy of solution in the bulk, in 14 cases (H), rev-vdW-DF2 was off by a mean 0.11 eV (24% of their mean size), and by 21% in the changes between them, which met our mark. The first figure is 42% in RPBE, 52% in BEEF-vdW and 23% in r²SCAN+rVV10. For the face's state against the deepest, beside the enthalpy of segregation, in 15 cases (C, S, Si and H), rev-vdW-DF2 was off by a mean 0.29 eV (23% of their mean size), and by 56% in the changes between them, which missed our mark. The first figure is 25% in RPBE, 25% in BEEF-vdW and 30% in r²SCAN+rVV10. Those on a lattice site were off by 0.70 eV (50%) and 0.75 eV (79%), against measurements that we had marked beforehand as weak.", "In random samples, the differences between a case's states and tops moved by a mean 0.01 eV (1% of their mean size) and at most 0.10 eV, in 174 cases, with two more k-points each way in rev-vdW-DF2. Lone atoms' formation energies then moved by a mean 0.01 eV (1% of their mean size) and at most 0.14 eV, in 171 cases. The Bader charges' grid wasn't tested.", "Our DFT code, a second code with its own datasets, differed on the energies between states and tops by a mean 0.02 eV (1% of their mean size) and at most 0.14 eV, in 122 cases, and in r²SCAN+rVV10 by a mean 0.02 eV (1% of their mean size) and at most 0.15 eV, in 122 cases. It didn't repeat the formation energies.", "On lattice sites, a larger slab moved those differences in rev-vdW-DF2 by a mean 0.11 eV (13% of their mean size) and at most 0.53 eV, in 18 cases, and the formation energies by a mean 0.09 eV (5% of their mean size) and at most 0.59 eV, in 20 cases.", "Between the atoms, a larger slab moved those differences in rev-vdW-DF2 by a mean 0.08 eV (4% of their mean size) and at most 0.37 eV, in 9 cases, and the formation energies by a mean 0.05 eV (4% of their mean size) and at most 0.20 eV, in 9 cases.", "With three times the starts, on the same potential, 1 of 119 states and 1 of 15 tops were new or over 0.05 eV lower."], "sites": [{"site_under_the_outermost_atoms_Å": 0.0, "sublattice": "A", "the_guest_lies": "beside or over the vacancy, rather than in it", "formation_energy_eV": {"rev-vdW-DF2": -2.4, "RPBE": -1.9, "BEEF-vdW": -2.29, "r²SCAN+rVV10": -2.38, "range": "0.50 eV, 22% of their mean size", "signs": "agree"}, "energy_over_that_at_4.4_Å_eV": {"rev-vdW-DF2": -2.88, "RPBE": -2.77, "BEEF-vdW": -2.93, "r²SCAN+rVV10": -3.02, "range": "0.25 eV, 9% of their mean size", "signs": "agree"}, "in_rev-vdW-DF2": {"move_off_the_site_Å": 0.92, "height_over_the_clean_face's_outermost_atoms_Å": 0.91, "nearest_neighbours_Å": {"Si": [2.82, 2.88, 2.89], "Ni": [2.87, 3.04, 3.07, 3.29]}, "bader_charge_e": 0.35, "largest_move_of_a_film_atom_Å": 0.32, "it_and_its_neighbours_Å": "In 0.00 0.00 0.91; Si -2.07 -1.06 -0.69; Ni 2.14 1.15 -0.61; Si 1.93 -1.09 -0.92; Si 0.17 2.25 -0.90; Ni -0.11 -2.08 -1.30; Ni -1.80 1.13 -1.30; Ni 0.49 0.29 -2.32"}}, {"site_under_the_outermost_atoms_Å": 0.7, "sublattice": "B", "the_guest_lies": "beside or over the vacancy, rather than in it", "formation_energy_eV": {"rev-vdW-DF2": -2.1, "RPBE": -1.61, "BEEF-vdW": -1.98, "r²SCAN+rVV10": -2.05, "range": "0.49 eV, 25% of their mean size", "signs": "agree"}, "energy_over_that_at_3.8_Å_eV": {"rev-vdW-DF2": -2.48, "RPBE": -2.52, "BEEF-vdW": -2.65, "r²SCAN+rVV10": -2.58, "range": "0.17 eV, 7% of their mean size", "signs": "agree"}, "in_rev-vdW-DF2": {"move_off_the_site_Å": 1.57, "height_over_the_clean_face's_outermost_atoms_Å": 0.89, "nearest_neighbours_Å": {"Ni": [2.66], "Si": [2.7, 2.89, 2.89]}, "bader_charge_e": 0.37, "largest_move_of_a_film_atom_Å": 0.23, "it_and_its_neighbours_Å": "In 0.00 0.00 0.89; Ni -2.21 -1.17 0.00; Si 2.00 1.05 -0.58; Si -2.09 0.99 -0.83; Si -0.35 -2.29 -0.83"}}, {"site_under_the_outermost_atoms_Å": 3.8, "sublattice": "B", "the_guest_lies": "beside or over the vacancy, rather than in it", "formation_energy_eV": {"rev-vdW-DF2": 0.38, "RPBE": 0.91, "BEEF-vdW": 0.67, "r²SCAN+rVV10": 0.53, "range": "0.53 eV, 85% of their mean size", "signs": "agree"}, "in_rev-vdW-DF2": {"move_off_the_site_Å": 1.95, "height_over_the_clean_face's_outermost_atoms_Å": -1.89, "nearest_neighbours_Å": {"Ni": [2.47, 2.47, 2.5, 2.52, 2.62, 2.62, 2.81, 2.81], "Si": [2.66, 2.68, 2.84, 2.84]}, "bader_charge_e": 0.45, "largest_move_of_a_film_atom_Å": 1.4, "it_and_its_neighbours_Å": "In 0.00 0.00 -1.89; Ni -1.48 1.93 -2.30; Ni 0.75 -2.31 -2.30; Ni 2.21 1.17 -1.91; Ni -2.18 -1.15 -1.38; Ni 1.93 -0.94 -0.37; Ni 0.32 2.12 -0.37; Si -1.72 -0.91 -3.70; Si 0.13 0.07 0.79; Ni -0.30 -2.06 0.00; Ni -1.87 0.92 0.00; Si 0.61 2.43 -3.21; Si 2.35 -0.87 -3.21"}}, {"site_under_the_outermost_atoms_Å": 4.4, "sublattice": "A", "the_guest_lies": "in the site", "formation_energy_eV": {"rev-vdW-DF2": 0.47, "RPBE": 0.87, "BEEF-vdW": 0.64, "r²SCAN+rVV10": 0.64, "range": "0.40 eV, 61% of their mean size", "signs": "agree"}, "in_rev-vdW-DF2": {"move_off_the_site_Å": 0.17, "height_over_the_clean_face's_outermost_atoms_Å": -4.23, "nearest_neighbours_Å": {"Ni": [2.57, 2.57, 2.59, 2.69, 2.69, 2.71, 2.72, 2.77], "Si": [2.61, 2.61, 2.74, 2.76, 2.76]}, "bader_charge_e": 0.52, "largest_move_of_a_film_atom_Å": 0.51, "it_and_its_neighbours_Å": "In 0.00 0.00 -4.23; Ni 1.73 -1.17 -2.73; Ni 0.01 2.08 -2.73; Ni -2.23 -1.18 -3.65; Si -0.34 2.08 -5.78; Si 1.53 -1.45 -5.78; Ni -0.55 -2.41 -5.27; Ni -2.30 0.91 -5.27; Ni -0.58 -0.30 -6.86; Ni -0.61 -0.32 -1.60; Si 2.19 1.16 -3.08; Si -2.12 1.06 -2.81; Si -0.33 -2.35 -2.81; Ni 1.64 0.86 -6.29"}}], "doubts": ["Some of these results are doubtful; see the notes after them."], "notes_on_the_results": {"doubts": ["The clean slab may be a magnet, as its test with spin gave no usable energy.", "The state at 3.8 Å has one of the film's atoms 1.4 Å off its site, so its energy includes that rearrangement."]}, "run_times": ["rev-vdW-DF2 single points on a crystal at several volumes in VASP, 2 runs (1 to 12 atoms): 356 to 1,033 s each on 16 vCPUs (AMD EPYC).", "RPBE single points on a crystal at several volumes in VASP, 2 runs (1 to 12 atoms): 41 to 621 s each on 16 vCPUs (AMD EPYC).", "BEEF-vdW single points on a crystal at several volumes in VASP, 2 runs (1 to 12 atoms): 380 to 1,097 s each on 16 vCPUs (AMD EPYC).", "r²SCAN+rVV10 single points on a crystal at several volumes in VASP, 2 runs (1 to 12 atoms): 106 to 1,146 s each on 16 vCPUs (AMD EPYC).", "a search with the learned potential PET-MAD, 5 runs (60 atoms): 50 to 76 s each on 16 vCPUs (AMD EPYC, Intel Xeon).", "rev-vdW-DF2 relaxation of a slab in VASP, with the learned potential PET-MAD choosing the steps, 8 runs (60 atoms): 625 to 1,276 s each on 16 vCPUs (AMD EPYC, Intel Xeon).", "rev-vdW-DF2 single point on a slab in VASP, with Bader's charges by critic2, 5 runs (60 atoms): 325 to 1,058 s each on 16 vCPUs (AMD EPYC).", "RPBE, BEEF-vdW and r²SCAN+rVV10 single points on a slab in VASP, 5 runs (60 atoms): 2,791 to 5,543 s each on 16 vCPUs (AMD EPYC).", "rev-vdW-DF2 test for spin in VASP, 5 runs (60 atoms): 3,754 to 9,679 s each on 16 vCPUs (AMD EPYC, Intel Xeon).", "rev-vdW-DF2 relaxation of a molecule, and its single points in four functionals, in VASP, 2 runs (2 to 4 atoms): 132 to 344 s each on 16 vCPUs (AMD EPYC)."]}